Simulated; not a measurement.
{"formula": "Ca2MgWO6", "space_group": "P2_1/c", "property": "dielectric response", "method": {"name": "r²SCAN perturbation theory, at 0 K", "program": "dft", "known_error": "In our tests against measurements, in r²SCAN, electronic permittivities under 5, in transition metals' compounds, were typically 10% off (4 crystals), and static ones under 20 were 4% off (85, mostly measured at room temperature)."}, "notes": ["The indices and the reflectance, at normal incidence, hold well below the gap and above the vibrations, and the polarisability is by Clausius and Mossotti's relation. A single permittivity is a mean over directions, and the single index and the reflectance follow from the mean electronic permittivity. The principal indices are listed lowest first, and the birefringence is their spread.", "Tensors have x along a and y in the plane of a and b, and a Born tensor is that of the atom at its site's listed position, with a row for each direction of the field. An element's sites are numbered in the structure's order.", "The listed frequencies are harmonic, at Γ and transverse, with each degenerate set given once. Stability away from Γ wasn't calculated.", "The values leave out spin–orbit coupling.", "The remaining notes are on the crystal's structure and ground state.", "In a wide-gap oxide of Ti, V, Nb, Ta, Mo or W, the gap in r²SCAN is typically 0 to 15% below the measured edge of absorption, by our tests."], "values": {"static_permittivity": 19.2, "electronic_permittivity": 4.08, "ionic_permittivity": 15.1, "refractive_index": 2.02, "principal_refractive_indices": [2.005, 2.024, 2.032], "birefringence": 0.028, "reflectance_below_the_gap": 0.114, "electronic_polarisability_Å3_per_formula_unit": 14.0, "static_permittivity_tensor": [[18.5, 0, 0.2], [0, 18.1, 0], [0.2, 0, 21.1]], "electronic_permittivity_tensor": [[4.09, 0, 0.05], [0, 4.1, 0], [0.05, 0, 4.06]], "born_charges_e": [{"site": "Ca", "mean": 2.45, "tensor": [[2.5, 0.12, 0.16], [0.16, 2.44, 0.1], [-0.09, 0.25, 2.41]]}, {"site": "Mg", "mean": 2.68, "tensor": [[2.63, 0.24, -0.32], [-0.22, 2.74, 0.01], [0.31, 0.09, 2.67]]}, {"site": "W", "mean": 6.83, "tensor": [[6.88, 0.19, 0.1], [0.19, 6.81, -0.14], [0.13, -0.02, 6.81]]}, {"site": "O1", "mean": -2.38, "tensor": [[-3.08, 0.84, -0.29], [0.86, -2.28, 0.29], [-0.35, 0.17, -1.79]]}, {"site": "O2", "mean": -2.42, "tensor": [[-2.24, -0.9, -0.33], [-0.9, -3.21, -0.49], [-0.37, -0.42, -1.81]]}, {"site": "O3", "mean": -2.4, "tensor": [[-1.94, 0.02, 0.57], [0.1, -1.72, 0.22], [0.6, 0.26, -3.55]]}], "infrared_active_frequencies_cm-1": [92, 105, 147, 148, 164, 182, 186, 205, 222, 253, 266, 273, 283, 287, 304, 315, 316, 323, 335, 344, 358, 365, 375, 387, 436, 442, 483, 602, 607, 621, 626, 630, 652], "permittivity_that_each_adds": [0.0, 0.14, 0.02, 0.07, 2.13, 0.82, 0.22, 1.05, 1.0, 0.28, 0.96, 1.45, 1.19, 0.1, 0.74, 0.03, 0.28, 0.66, 0.99, 0.52, 0.09, 0.6, 0.29, 0.37, 0.02, 0.02, 0.01, 0.08, 0.38, 0.35, 0.0, 0.29, 0.0], "other_optical_frequencies_cm-1": [150, 174, 178, 187, 200, 206, 214, 250, 256, 265, 312, 316, 408, 428, 470, 475, 477, 497, 598, 605, 609, 734, 822, 833], "highest_polar_longitudinal_frequency_cm-1": 773}, "measured": ["The measured highest Raman-active phonon that isn't an LO mode is 836 cm⁻¹, by Raman scattering, on a powder (Andrews et al., Dalton Transactions, 2015).", "A measured frequency includes anharmonicity, which a harmonic one leaves out, and a mode that the measurement doesn't see can lie higher.", "Measured: highest zone-centre phonon 836 cm⁻¹ (powder, Raman).", "Measured: static permittivity 18.37 (polycrystal, microwave dielectric measurement)."], "structure": {"cell": {"a": 5.402, "b": 5.555, "c": 9.397, "beta": 124.95}, "sites": [["Ca", "4e", 0.2364, 0.0508, 0.7479], ["Mg", "2a", 0, 0, 0], ["W", "2d", 0.5, 0, 0.5], ["O", "4e", 0.1701, 0.1953, 0.4564], ["O", "4e", 0.2591, 0.7162, 0.451], ["O", "4e", 0.3481, 0.0276, 0.2595]], "relaxed_in": "r²SCAN", "starting_structure": "a measured one from the Crystallography Open Database"}, "ground_state": {"method": "r²SCAN", "program": "dft", "energy_above_hull_meV_per_atom": 0, "magnetic_order": "none"}, "notes_on_the_results": {"notes": ["Of the 15.1 that the ions add to the mean permittivity, 2.13 comes from the vibration at 164 cm⁻¹ (kinetic energy 57% Ca and 37% O) and 1.45 from that at 273 cm⁻¹ (65% O, 16% Mg and 16% W). The lowest vibration that adds 0.1 or more is at 105 cm⁻¹ (70% W, 17% Ca and 12% O), and adds 0.14. The polar vibrations' mean frequency, weighted by what each adds and taken over inverse squares, is 237 cm⁻¹.", "The lowest optical vibration's kinetic energy is 65% W, 18% Ca and 16% O, and the highest one's 100% O.", "The structure's symmetry forbids piezoelectricity."]}, "run_times": {"this_property": ["r²SCAN DFPT Γ-point phonons, permittivity and Born charges with their ground state (20 atoms, 36 k-points, 144-point k-mesh for the field's response in a reduced basis): 6.9 min on 16 vCPUs (AMD EPYC)."]}}